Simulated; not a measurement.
{"title": "Diffusion of Ru through TaSi₂, by Ta vacancies", "series": ["Guests in TaSi₂, on the Ta site", "Ru in silicides, on a metal's site"], "method": "Plane-wave PAW DFT in our DFT code, in a neutral periodic cell of the ideal crystal, of fixed size, at 0 K, with no zero-point energy or spin–orbit coupling. The learned potentials PET-MAD-S 1.6 and PET-OMat-S 1.0 proposed starting structures, and give none of the values. r²SCAN relaxed them with quicker settings: a 2×2×2 k-mesh, a smearing of 0.2 eV, coarser grids, larger cores for a host's late metals, and plane waves that fade out around 390 eV. r²SCAN's energies are single points at those structures, on a 5×5×5 mesh (interpolated from a coarser one) with that cutoff at 450 eV and a search for lower electronic and magnetic states, and are extrapolated from a smearing of 0.1 eV to none. PBEsol, RPBE and optB86b-vdW gave single points on the coarse mesh, with spin only where r²SCAN has moments and with those structures stretched to each one's own lattice, and take r²SCAN's correction for the mesh. Tantalum has 13 valence electrons.", "search": "As the barrier was high, each potential led a search of its own. In the one that is kept, the potential found 21 forms and tried 82 paths between them. Over both, r²SCAN made 43 relaxations, screened the saddles that could matter by single points, and made 32 climbing-image elastic bands, from bent starts. No saddle's vibrations were calculated. The search allows one vacancy, within 5.9 Å of the guest, and at most one host atom on a wrong site, so it leaves out clusters of vacancies. This is diffusion through the perfect lattice, while in a real film grain boundaries are often much faster.", "definitions": "The migration barrier is the highest saddle of the lowest path found on which the guest can travel without end, over the defect's lowest form. The pair has to travel as a whole, so the vacancy must also get round the guest, or leave it and come back. A binding energy is positive where the two attract. The activation energies are the highest saddle over the lone guest on its site, with and without the cost of making the vacancy, and hold at low temperature while few guests are paired. But where a vacancy costs less than the binding energy, most guests on these sites are paired in equilibrium, so the one with equilibrium vacancies counts from the pair, and equals the migration barrier. Clusters aren't allowed for. A guest that prefers another sort of site has to pay that difference too. A removed host atom goes to a reservoir at either of two limits. Each is where the host meets that pure element (body-centred cubic Ta; diamond-cubic Si) or, if that comes first, where the other element's vacancies cost nothing. Each method has its own limits, which are named as in r²SCAN. These are outer bounds, which ignore antisites, the host's other compounds and any that the guest would form. A relaxation volume is by how much the defect would swell the crystal at a fixed shape (which the bulk modulus also assumes), and directions are on the conventional cell's three axes.", "known_errors": "Against measurements, the main method's activation energies with equilibrium vacancies, taken at a pure element's chemical potential or midway between the two and not at these records' narrower limits, were 51% off on average (2.25 eV, and at worst 101% too high, for Mo in MoSi₂) for 10 cases in TiC, ZrC, NbC, NiAl, MoSi₂, TiSi₂, CoSi₂ and TiN, and 9 were too high. That misses our mark for the values. The other functionals erred alike. The cell's size and the search's limits explain a part. The rest, which wasn't tested, is probably that real samples are off stoichiometry, and diffuse by clusters of defects or along boundaries. So diffusion in a real film may be many decades faster. The barrier wasn't checked apart from the other terms. In tests, a final mesh 1.6 times as dense moved 9 barriers by 0.01 eV on average (0.4% of their size, and 0.03 eV at most), and 21 vacancies' formation energies by 0.03 eV on average (1.4% of their size, and 0.13 eV at most). Cells of twice the size moved 14 barriers by 0.09 eV on average (3.0% of their size, and 0.39 eV at most), and 12 vacancies' formation energies by 0.07 eV on average (2.3% of their size, and 0.29 eV at most). VASP in our DFT code's place moved 7 barriers by 0.01 eV on average (0.3% of their size, and 0.02 eV at most), and 4 vacancies' formation energies by 0.01 eV on average (0.3% of their size, and 0.02 eV at most). The search can miss a lower path or form. Of 53 routes that a test searched again, twice as hard and with other potentials, 4 ended with a saddle or a resting form over 0.1 eV lower, and 2 with one that much higher, by up to 23% of the barrier. Binding energies are less sure in proportion. The denser mesh moved 7 of them by 0.03 eV on average (9% of their size, and 0.06 eV at most), and the larger cells moved 10 by 0.04 eV (10%, and 0.14 eV at most).", "doubts": ["Some of these results are doubtful; see the notes after them."], "host": {"name": "TaSi₂", "structure": "CrSi₂ type", "space_group": "P6_222 (180)", "r²SCAN lattice constants, Å": [4.777, 4.777, 6.556], "r²SCAN bulk modulus, GPa": 196, "supercell": "162 sites, at least 13.11 Å from their images", "formation energy, eV per atom": {"r²SCAN": -0.46, "PBEsol": -0.58, "RPBE": -0.44, "optB86b-vdW": -0.45}, "r²SCAN mean Bader charges, e": {"Ta": 0.94, "Si": -0.47}, "r²SCAN chemical potentials, in eV from the pure elements'": {"Ta-rich": {"Ta": 0.0, "Si": -0.69}, "Si-rich": {"Ta": -1.38, "Si": 0.0}}}, "values": {"migration barrier, eV": {"r²SCAN": 5.77, "PBEsol": 5.65, "RPBE": 5.35, "optB86b-vdW": 5.43}, "vacancy's formation energy, eV": {"against pure Ta": {"r²SCAN": 3.39, "PBEsol": 3.29, "RPBE": 2.99, "optB86b-vdW": 3.09}, "Ta-rich": {"r²SCAN": 3.39, "PBEsol": 3.29, "RPBE": 2.99, "optB86b-vdW": 3.09}, "Si-rich": {"r²SCAN": 2.02, "PBEsol": 1.54, "RPBE": 1.66, "optB86b-vdW": 1.73}}, "activation energy with equilibrium vacancies, eV": {"Ta-rich": {"r²SCAN": 8.82, "PBEsol": 8.65, "RPBE": 8.06, "optB86b-vdW": 8.23}, "Si-rich": {"r²SCAN": 7.44, "PBEsol": 6.9, "RPBE": 6.73, "optB86b-vdW": 6.87}}, "binding energy of the lowest pair, eV": {"r²SCAN": 0.35, "PBEsol": 0.3, "RPBE": 0.28, "optB86b-vdW": 0.29}, "activation energy at a fixed concentration of vacancies, eV": {"r²SCAN": 5.42, "PBEsol": 5.36, "RPBE": 5.07, "optB86b-vdW": 5.14}, "r²SCAN binding energy of a pair 4.98 Å apart, partly with the quicker settings, eV": 0.01, "the path's highest hop that moves the guest": {"in which": "an atom of Si moves 2.07 Å and the guest moves 2.01 Å", "its top over the lowest pair, eV": {"r²SCAN": 5.22, "PBEsol": 4.84, "RPBE": 4.61, "optB86b-vdW": 4.7}}, "directions": "That barrier is for travel along [0 1 0] or any equivalent. A vacancy that goes further than 5.9 Å from the guest wasn't tried, and might open more directions at that barrier.", "migration barrier in all three dimensions (an upper bound), eV": {"r²SCAN": 5.9, "PBEsol": 5.75, "RPBE": 5.47, "optB86b-vdW": 5.57}, "agreement": "r²SCAN, PBEsol, RPBE and optB86b-vdW put the migration barrier from 5.35 to 5.77 eV, a spread of 7% of r²SCAN's value."}, "rates": {"about": "Each is log₁₀ of a rate in s⁻¹, as ν exp(−E/kT) with that functional's energy. ν is 3.8 THz, the frequency in a sine-shaped well of the limiting hop's r²SCAN height, length and mass. That leaves out the entropy and the number of equivalent hops, which can add two or more decades, and an error of 0.1 eV is 0.75 decades at 400 °C.", "one pair's passages over the highest saddle": {"100 °C": {"r²SCAN": -65.4, "PBEsol": -63.7, "RPBE": -59.7, "optB86b-vdW": -60.7}, "400 °C": {"r²SCAN": -30.6, "PBEsol": -29.7, "RPBE": -27.5, "optB86b-vdW": -28.1}, "800 °C": {"r²SCAN": -14.5, "PBEsol": -14.0, "RPBE": -12.5, "optB86b-vdW": -12.9}}}, "the lowest form, in r²SCAN": {"form": "The guest is on a site of Ta, 0.07 Å from its centre. Empty site: Ta (3.2 Å from the guest).", "guest's nearest atoms' distances, Å": {"Si": [2.54, 2.55, 2.56, 2.58, 2.65, 2.66, 2.68, 2.73, 2.75, 2.95], "Ta": [3.21, 3.28, 3.3]}, "guest's Bader charge, e": -0.65, "guest's Bader volume, Å³": 17.1, "guest's moment, μB": 0.0, "relaxation volume, Å³": -10.1, "atoms around the guest (x y z from it, Å)": "Si 1.19 0.57 2.17; Si -1.25 -0.62 2.14; Si -1.25 0.56 -2.16; Si 1.19 -0.71 -2.18; Si -0.09 2.64 0.06; Si 2.35 1.25 -0.02; Si -2.31 1.36 0.10; Si 2.36 -1.39 0.01; Si -2.38 -1.37 -0.02; Si -0.02 -2.95 -0.01; Ta 1.19 2.01 -2.19; Ta 1.18 -2.14 2.18; Ta -1.22 -2.15 -2.20"}, "the highest saddle, in r²SCAN": {"on a hop in which": "an atom of Ta moves 3.26 Å", "that atom's nearest atoms' distances, Å": {"Si": [2.38, 2.39, 2.55, 2.61, 2.63, 2.74]}, "guest's nearest atoms' distances, Å": {"Si": [2.49, 2.51, 2.55, 2.58, 2.59, 2.65, 2.67, 2.69, 2.84, 3.01], "Ta": [3.15, 3.23]}, "guest's Bader charge, e": -0.64, "guest's Bader volume, Å³": 16.8, "guest's moment, μB": 0.0, "relaxation volume, Å³": -0.6, "atoms around the guest (x y z from it, Å)": "Si -2.26 1.03 -0.20; Si 1.15 -0.51 -2.17; Si -1.31 -0.42 2.15; Si 1.12 0.75 2.19; Si 2.30 -1.19 0.04; Si 2.22 1.45 0.02; Si -1.19 0.73 -2.27; Si -0.09 -2.68 0.02; Si -2.51 -1.33 -0.01; Si -0.20 3.00 0.07; Ta 1.10 -1.93 2.23; Ta -1.31 -1.96 -2.20; Ta 1.08 2.23 -2.16"}, "path": {"about": "Energies here are r²SCAN's with the quicker settings, over form A, which is the lowest with the final ones. These hops can be repeated without end, and each round advances the guest by 2.39 Å along [0 1 0] on average.", "forms": {"A": {"energy, eV": 0.0, "form": "The guest is on a site of Ta, 0.07 Å from its centre. Empty site: Ta (3.2 Å from the guest)."}, "B": {"energy, eV": 0.29, "form": "The guest is on a site of Ta, 0.08 Å from its centre. Empty site: Ta (4.9 Å from the guest)."}, "C": {"energy, eV": 4.63, "form": "The guest is on a site of Si, 0.69 Å from its centre. Empty or shared sites: Ta (2.1 Å from the guest), Ta (3.1 Å from the guest). An atom of Si (2.5 Å from the guest) lies off the sites, 2.4 Å from an atom of Si."}, "D": {"energy, eV": 4.1, "form": "The guest lies off the sites, 0.95 Å from the nearest. Empty or shared sites: Si (0.9 Å from the guest), Ta (3.3 Å from the guest). An atom of Si (2.4 Å from the guest) stands on a site of Ta."}, "E": {"energy, eV": 4.22, "form": "The guest lies off the sites, 1.11 Å from the nearest. Empty or shared sites: Si (1.1 Å from the guest), Ta (2.1 Å from the guest), Ta (3.9 Å from the guest). An atom of Si lies off the sites, 2.35 Å from the guest."}}, "hops": [{"from": "A", "to": "B", "in which": "an atom of Ta moves 3.26 Å", "top, eV": 5.8}, {"from": "B", "to": "C", "in which": "the guest moves 2.22 Å and an atom of Si moves 2.03 Å", "top, eV": 4.86}, {"from": "C", "to": "D", "in which": "an atom of Si moves 2.66 Å and an atom of Si moves 1.71 Å", "top, eV": 5.38}, {"from": "D", "to": "E", "in which": "an atom of Si moves 2.07 Å and the guest moves 2.01 Å", "top, eV": 5.17}, {"from": "E", "to": "B", "in which": "the guest moves 2.11 Å and an atom of Si moves 1.22 Å", "top, eV": 4.86}, {"from": "B", "to": "A", "in which": "an atom of Ta moves 3.26 Å", "top, eV": 5.8}, {"from": "A", "to": "A", "in which": "the guest moves 3.15 Å", "top, eV": 4.33}]}, "notes_on_the_results": {"doubts": ["A host atom's hop limits the path, and atoms can take wrong sites well under its top. Cycles with two host atoms on wrong sites weren't tried, so the barrier is an upper bound."]}, "run_times": ["r²SCAN relaxation of the perfect supercell, in our DFT code (162 atoms): 145 s on 16 vCPUs (AMD EPYC).", "r²SCAN single points at the full cutoff, on the fine mesh with a search for lower electronic states, and on the coarse mesh, in our DFT code, 3 runs (161 to 162 atoms): 452 to 516 s each on 32 vCPUs (AMD EPYC).", "single points in PBEsol, RPBE, optB86b-vdW, in our DFT code, 3 runs (161 to 162 atoms): 154 to 206 s each on 8 vCPUs (AMD EPYC).", "relaxations of a reference crystal or molecule in each functional, in our DFT code, 8 runs (1 to 9 atoms): 5 to 46 s each on 8 vCPUs (AMD EPYC).", "a search for forms and paths with the learned potential PET-OMat-S 1.0, which only proposes structures (161 atoms): 497 s on 8 vCPUs (AMD EPYC).", "a stretch of the search for the lowest path, which is many r²SCAN relaxations and elastic bands, in our DFT code, 7 runs (161 atoms): 3 to 5,843 s each on 16 vCPUs (AMD EPYC).", "a search for forms and paths with the learned potential PET-MAD-S 1.6, which only proposes structures (161 atoms): 1,652 s on 8 vCPUs (AMD EPYC).", "a stretch of the search for the lowest path, which is many r²SCAN relaxations and elastic bands, in our DFT code (161 atoms): 2,016 s on one H100.", "r²SCAN single points at the full cutoff, on the fine mesh with a search for lower electronic states, and on the coarse mesh, in our DFT code, 5 runs (161 atoms): 28 to 61 s each on one H100.", "single points in PBEsol, RPBE, optB86b-vdW, in our DFT code (161 atoms): 54 s on one H100.", "a search for single sites' forms with the learned potential PET-OMat-S 1.0, which only proposes structures, 2 runs (161 to 162 atoms): 42 to 294 s each on 4 vCPUs (Intel Xeon).", "r²SCAN relaxations of one site, in our DFT code, 2 runs (161 to 162 atoms): 209 to 478 s each on 8 vCPUs (AMD EPYC)."]}